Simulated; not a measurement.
{"formula": "RuTa3S6", "space_group": "P6_322", "property": "Mössbauer parameters", "of": {"nucleus": "99Ru"}, "method": {"name": "r²SCAN", "program": "dft", "known_error": "In our tests its isomer shifts missed 11 measured ones by 0.06 mm/s on average, of a range of 1.9."}, "notes": ["The parameters are for atoms at rest. Velocities are for the γ ray of 89.4 keV. The coupling is eQVzz, for the excited level's tabulated quadrupole moment Q of +231 mb (Stone, IAEA, INDC(NDS)-0833, 2021).", "The isomer shift is against Ru metal, from the density at the nucleus by a straight line that is fitted to the measured shifts of 11 sites. Four of those are complex ions, which we calculated in salts of our own choice. We haven't compared this nucleus's calculated couplings with measured ones.", "Spin–orbit coupling is left out, which can move the gradients at and beside Ta. In our tests it moved some heavy elements' by next to nothing, and Bi's in Bi₂Se₃ by over half."], "values": {"sites": {"Ru": {"isomer_shift_mm_per_s": -0.68, "quadrupole_coupling_mm_per_s": 0.27, "Vzz_1e21_V_per_m2": 3.47, "asymmetry": 0, "Vzz_axis": "along c"}}}, "structure": {"cell": {"a": 5.753, "c": 11.958}, "sites": [["Ru", "2c", "1/3", "2/3", 0.25], ["Ta", "2a", 0, 0, 0], ["Ta", "4f", "1/3", "2/3", 0.5028], ["S", "12i", -0.0002, 0.3324, 0.6309]], "relaxed_in": "r²SCAN", "starting_structure": "a guess, made by putting other elements into another crystal's structure, and relaxing or resizing it with learned potentials"}, "ground_state": {"method": "r²SCAN", "program": "dft", "energy_above_hull_meV_per_atom": 9, "magnetic_order": "none"}, "notes_on_the_results": {"notes": ["By Löwdin's projections, Ru's d orbitals hold 7.30 electrons, and dxy + dx²−y² − (dxz + dyz)/2 − dz² is +0.21, with z along the axis of Vzz. These counts move charge from anions to cations, so they compare only between sites with like neighbours, and to about 0.03 electron. A positive imbalance makes Vzz more positive, but uneven p orbitals, which aren't counted, often outweigh it."]}, "run_times": {"this_property": ["r²SCAN single point with electric field gradients, 2 runs (20 atoms): 11 s (726 k-points) and 13 s (405 k-points) on 16 vCPUs (AMD EPYC).", "r²SCAN single point (20 atoms, 405 k-points): 16 s on 16 vCPUs (AMD EPYC).", "Together these used 11 vCPU-minutes."]}}